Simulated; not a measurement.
{"fragment": "CH3CHOH", "formula": "C2H5O", "covered_by": "O*, 10 in the cell, or 9.8 a nm²", "face": "Ru(0001)", "about": "Part of a network of reactions for the thermal atomic layer deposition of Ru on itself. The slab was cut from the crystal at rev-vdW-DF2's lattice (a = 2.711, c = 4.276 Å), and is 6.4 Å thick, with its lowest 50% of atoms held. In rev-vdW-DF2's tests of this slab with Cl, CO and an adatom, a finer k-mesh than the energies' moved an energy of adsorption by up to 0.01 eV (0.5%), a wider cell (where the site was the same) by 0.01 eV (0.6%), and more held layers by 0.07 eV (3.3%), where the percentages are of those energies' mean size.", "method": "Plane-wave PAW DFT in our DFT code. rev-vdW-DF2 made the structures and vibrations, from starts that learned potentials proposed, and r²SCAN+rVV10, optB88-vdW and RPBE are single points on those structures. optB88-vdW is close kin to rev-vdW-DF2, so their agreement shows little. RPBE has no dispersion, so it binds large fragments too weakly, to the slab and to each other. A star marks what is adsorbed. Energies are electronic, with no zero-point energy unless they say so. PET-MAD ran with D3 dispersion. The slab is Ru64, with its lowest 32 atoms held, in a cell of 1.02 nm² by 22.5 Å, with a dipole correction. Its k-mesh is 2×2 shifted for structures and 3×3 shifted for energies, which are extrapolated from a Gaussian smearing of 0.2 eV. Each energy had a search for lower electronic states. rev-vdW-DF2's also tested for a magnet, and the other methods have spin only where it found one. In a bond or a structure the slab's atoms are marked (s) and the layer's (l), and z is from the slab's highest atom under the layer alone. Atoms count as bonded within 1.22 times the sum of their covalent radii plus 0.1 Å, and hollows of different stacking aren't told apart. Wavenumbers are with the slab held still, so by the reduced mass the stretch of a bond to one of its atoms is too low, by up to about half where that atom is much the lighter. The layer is held still too, so the stretch of a heavy atom's bond to one of its light atoms can be several times too low. The layer's copies are spectators, and whatever the equation names is added to them. Every structure has that same count, which stay whole on the slab but are arranged anew, and its energy is taken against the layer alone, as its own search arranged it, which needn't be the lowest way. What is added can squeeze the spectators into the rest of a small cell, which can cost more than on a wide face at this coverage. Only a metal atom that is added, bare or in a complex, may bond to spectators, and not if one of its ligands is their like. Any other bond to one counts as another species, and so as another step. Whether such a layer would form, or last at a process's temperature, isn't tested here.", "the_layer_alone_in_rev-vdW-DF2": {"copies_by_their_bonds": {"O to 3 Ru": 10}}, "known_errors": ["Against 9 binding energies of H, O and small molecules on Ru, Rh and Ir, derived from measurements, the mean absolute error was 0.33 eV (29% of the mean size) in rev-vdW-DF2, 0.49 (43%) in r²SCAN+rVV10, 0.33 (29%) in optB88-vdW and 0.29 (25%) in RPBE. In rev-vdW-DF2, all of them were too strong. RPBE's error is mostly that of NH₃ and two alkanes, which it binds too weakly or not at all. In rev-vdW-DF2, 7 differences between them of over 0.2 eV (0.61 on average) were 25% off, and 100% had the right sign. So rev-vdW-DF2 missed our pass mark (0.2 eV and 25%, with differences under 50% off and 85% right in sign). Trends between faces are barely tested. No measured case had a halogen, a precursor or a large ligand, or was on Mo or a compound.", "That check is of clean faces. Among spectators only two values were checked, water's binding among O on Ru and CO's barrier to burning among O on Rh (with 0.44 of a layer, against the measured 0.5), and the mean absolute error was 0.18 eV (20% of the mean size) in rev-vdW-DF2, 0.33 (37%) in r²SCAN+rVV10, 0.18 (21%) in optB88-vdW and 0.27 (30%) in RPBE. These are too few for a pass.", "A lower arrangement may exist. A fragment that is no step's reactant has seldom had such a start.", "Of 161 random states and tops on covered faces, a search twice as long from another seed found one lower by over 0.1 eV for 29 (18%), by 1.12 eV at most, and only a higher one for 25. It found one for 1 of the 2 that had none.", "In 14 random cases with no spin in the narrower cells, VASP's r²SCAN+rVV10 gave the saddles' heights over their two ends within 0.008 eV of this program's on average (1.0% of their mean size), and 0.04 eV at worst."], "search": "The learned potential PET-MAD relaxed 72 starts, and then 32 changes to the lowest. Some were set aside, as it bonded to a spectator (22 starts). Another learned potential relaxed the lowest again. DFT relaxed 4 of the proposed structures.", "reaction": "2 CH4(g) + H2O(g) → CH3CHOH* + 2.5 H2(g)", "its_energy_eV": {"covered": {"rev-vdW-DF2": 1.48, "r²SCAN+rVV10": 1.47, "optB88-vdW": 1.43, "RPBE": 2.85, "range": "1.42 eV, 79% of their mean size (0.05 eV without RPBE)", "signs": "agree"}, "clean": {"rev-vdW-DF2": 1.23, "r²SCAN+rVV10": 1.24, "optB88-vdW": 1.26, "RPBE": 2.47}}, "rise_from_the_clean_face_eV": {"rev-vdW-DF2": 0.26, "r²SCAN+rVV10": 0.23, "optB88-vdW": 0.18, "RPBE": 0.39, "range": "0.21 eV, 79% of their mean size (0.08 eV without RPBE)", "signs": "agree"}, "in_rev-vdW-DF2": {"bonded": "C to 1 Ru; O to 1 Ru", "bonded_on_the_clean_face": "C to 2 Ru; H to 1 Ru; O to 1 Ru", "bonds_to_the_slab_Å": {"C5–Ru(s)": [2.17], "O7–Ru(s)": [2.18]}, "own_bonds_Å": {"C1–H2": 1.1, "C1–H3": 1.1, "C1–H4": 1.1, "C1–C5": 1.51, "C5–H6": 1.1, "C5–O7": 1.49, "O7–H8": 0.98}, "bader_charge_e": -0.05, "bader_charges_e": {"C1": 0.03, "H2": 0.04, "H3": 0.02, "H4": 0.03, "C5": 0.19, "H6": 0.06, "O7": -1.01, "H8": 0.59}, "work_function_eV": {"the_layer_alone": 6.38, "with_it": 5.71}, "wavenumbers_cm-1": "105 129 156 230 254 325 409 479 626 730 931 980 1049 1094 1210 1312 1358 1417 1429 2924 2966 2999 3032 3514", "to_the_nearest_spectators_Å": ["H8–O(l) 2.28", "H6–O(l) 2.28", "H4–O(l) 2.43"], "structure_Å": "C1 0.00 0.00 2.93; H2 0.60 -0.92 2.93; H3 -0.38 0.17 3.95; H4 0.65 0.84 2.67; C5 -1.16 -0.16 1.98; H6 -1.85 -0.95 2.32; O7 -1.94 1.12 1.98; H8 -2.86 0.93 2.28; Ru(s) -0.78 -0.66 -0.09; Ru(s) -2.07 1.58 -0.15; O(l) -4.70 0.17 1.17; O(l) -3.36 -2.23 1.20; O(l) 1.87 2.32 1.17"}, "run_times": ["a search for a fragment's layers with the learned potential PET-MAD (82 atoms): 707 s on 16 vCPUs (AMD EPYC).", "anneals by molecular dynamics, and relaxations with a learned potential, and not DFT (74 atoms): 107 s on one shared H100.", "relaxations with a learned potential, and not DFT, 2 runs (74 to 82 atoms): 1 s each on one shared H100.", "rev-vdW-DF2 relaxation of a slab in our DFT code, 8 runs (74 to 82 atoms): 36 to 215 s each on 16 vCPUs (AMD EPYC, Intel Xeon).", "rev-vdW-DF2 single point on a slab in our DFT code, with a search for lower electronic states, 3 runs (74 to 82 atoms): 18 to 1,110 s each on 16 vCPUs (AMD EPYC, Intel Xeon).", "a search for a fragment's poses with the learned potential PET-MAD (72 atoms): 508 s on 16 vCPUs (AMD EPYC).", "a search for a fragment's poses among spectators with the learned potential PET-MAD (82 atoms): 176 s on 16 vCPUs (Intel Xeon).", "r²SCAN+rVV10 single point on a slab in our DFT code, with a search for lower electronic states, 2 runs (74 to 82 atoms): 125 to 224 s each on 16 vCPUs (AMD EPYC, Intel Xeon).", "optB88-vdW single point on a slab in our DFT code, with a search for lower electronic states, 2 runs (74 to 82 atoms): 40 to 55 s each on 16 vCPUs (AMD EPYC).", "RPBE single point on a slab in our DFT code, with a search for lower electronic states, 2 runs (74 to 82 atoms): 33 to 53 s each on 16 vCPUs (AMD EPYC).", "rev-vdW-DF2 force constants of an adsorbate by finite differences in our DFT code, 2 runs (82 atoms): 380 to 657 s each on 16 vCPUs (Intel Xeon)."]}